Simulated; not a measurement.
{"formula": "LaSb3Te6", "space_group": "P2_1/m", "property": "point defect", "of": {"defect": "La on Sb's site", "site": ["Sb", "2e", 0.9508, 0.25, 0.6917]}, "method": {"name": "HSE06 supercell at one k-point, with the atoms held where r²SCAN+rVV10 left them after a search in PBEsol, and corrected for its size", "program": "VASP 6.6.1, with our DFT code for the band gap and the permittivities, and pydefect 0.10.1 for the correction"}, "notes": ["Charges from +2 to −2 were calculated, in a supercell of 60 atoms whose images lie 12.9 Å apart. There, at one mean-value k-point, away from Γ, VASP relaxed 17 defect structures with PBEsol, and then, with r²SCAN+rVV10, the best at each charge that the defect held. A relaxation stops, often at its first step in the second functional, once it is predicted to gain under 4 meV more in the first or 8 meV in the second, and that gain is counted. One that runs out of steps may have up to 50 meV left. The size correction (after Kumagai and Oba) uses a static permittivity of 23 to 55 by axis. Of three sites it is on the one that is lowest at a charge of 0, by 0.08 and 0.19 eV in PBEsol. Its other charges were started only there, and on another site its levels may differ.", "VASP then ran HSE06 on one of the defect's structures and on the perfect cell, with the atoms held. Those are the states that were stable in r²SCAN or might become so, with any other spin that lay lowest in PBEsol but that neither of the two could hold, and the hybrid hasn't tested any other charge. The valence-band top is the perfect cell's highest level, moved by r²SCAN's step from its k-point to the true top, and the gap of 0.8 eV is HSE06's by our DFT code. These values leave out spin–orbit coupling, which narrows the ground state's gap by 0.18 eV.", "Where La has a partly filled d or f shell, its levels are less sure, since its structures and spins come from semilocal functionals, and a hybrid too can misplace such a shell.", "An electron that might trap itself beside it wasn't sought. Only the nearest neighbours are listed, so longer bonds may be left out.", "The remaining notes are on the crystal's structure and ground state.", "Without spin–orbit coupling, a narrow gap in r²SCAN+rVV10 of a compound of Sb, Te, Hg or Tl can be too wide as well as too narrow.", "With spin–orbit coupling a gap in r²SCAN+rVV10 is usually too narrow, so it needn't be nearer the real one than the gap without."], "caution": "The crystal's structure or ground state is in some doubt; see the notes after the results.", "values": {"host_band_gap_eV": 0.83, "stable_charges": [0], "transition_levels": []}, "structure": {"cell": {"a": 13.04, "b": 4.298, "c": 13.028, "beta": 109.71}, "sites": [["La", "2e", 0.1941, 0.25, 0.0425], ["Sb", "2e", 0.3466, 0.25, 0.4537], ["Sb", "2e", 0.6073, 0.25, 0.1432], ["Sb", "2e", 0.9508, 0.25, 0.6917], ["Te", "2e", 0.1286, 0.25, 0.476], ["Te", "2e", 0.2346, 0.25, 0.798], ["Te", "2e", 0.5659, 0.25, 0.3867], ["Te", "2e", 0.6013, 0.25, 0.9208], ["Te", "2e", 0.756, 0.25, 0.7456], ["Te", "2e", 0.9743, 0.25, 0.1141]], "relaxed_in": "r²SCAN+rVV10", "starting_structure": "a guess, made by putting other elements into a known structure and scaling its cell"}, "ground_state": {"method": "r²SCAN+rVV10", "program": "our DFT code", "energy_above_hull_meV_per_atom": 33, "magnetic_order": "none"}, "notes_on_the_results": {"notes": ["The defect is neutral at every Fermi level, with no level found in the gap. No positive state was found to be stable in the gap. No negative state was found to be stable in the gap.", "Counting from the valence-band top, the study from r²SCAN+rVV10's energies, in the same gap, has no level in the gap.", "At a charge of 0, it has 7 Te at 3.20 to 3.67 Å, where Sb had 5 Te at 2.86 to 3.21 Å, and lies 0.5 Å off the site.", "The remaining notes are on the crystal's structure and ground state.", "The ground state's band edges weren't searched for again with spin–orbit coupling, so its gap with that may be too wide."], "on_the_method": {"known_error": "This sort of defect wasn't checked systematically, but donors' levels deeper than 0.1 eV were 0.3 eV from measured ones on average, and anion vacancies' 0.5 eV."}}, "run_times": {"this_property": ["Our DFT code, r²SCAN single point (20 atoms, 18 k-points): 24 s on 4 vCPUs (AMD EPYC).", "Our DFT code, r²SCAN single point (20 atoms, 56 k-points): 14 s on 16 vCPUs (AMD EPYC).", "Our DFT code, r²SCAN single point with band energies, 5 runs (20 atoms): from 13 s (36 k-points, bands at 4 k-points) to 44 s (40 k-points, bands at 86 k-points) on 16 vCPUs, summing to 2.1 min.", "Our DFT code, HSE06 single point with band energies (20 atoms, 18 k-points, bands at 3 k-points): 3.8 min on 32 vCPUs (Intel Xeon).", "Our DFT code, r²SCAN DFPT Γ-point phonons, permittivity and Born charges with their ground state (20 atoms, 56 k-points, 312-point k-mesh for the density and further k-points of its own for the field's response): 5.5 min on 32 vCPUs (AMD EPYC).", "pydefect, finite-size charge corrections, 12 runs: 2 to 3 s each on 4 vCPUs (AMD EPYC), summing to 25 s.", "Its runs, timed or not, include those on the perfect crystal, and the semilocal search for the defect's structures."]}}